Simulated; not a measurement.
{"formula": "Zn2TeSe", "space_group": "P-4m2", "property": "point defect", "of": {"defect": "interstitial Se"}, "method": {"name": "HSE06 supercell at one k-point, with the atoms held where r²SCAN+rVV10 left them after a search in PBEsol, and corrected for its size", "program": "VASP 6.6.1, with our DFT code for the band gap and the permittivities, and pydefect 0.10.1 for the correction", "known_error": "This sort of defect wasn't checked systematically, but donors' levels deeper than 0.1 eV were 0.3 eV from measured ones on average, and anion vacancies' 0.5 eV."}, "notes": ["Charges from 0 to −2 were calculated, in a supercell of 48 atoms whose images lie 11.0 Å apart. There, at one mean-value k-point, away from Γ, VASP relaxed nine defect structures with PBEsol, and then, with r²SCAN+rVV10, the best at each charge that the defect held. A relaxation stops, often at its first step in the second functional, once it is predicted to gain under 4 meV more in the first or 8 meV in the second, and that gain is counted. One that runs out of steps may have up to 50 meV left. The size correction (after Kumagai and Oba) uses a static permittivity of 9.9 to 10.1 by axis.", "Only its likeliest places were calculated, so a lower one may have been missed. Only the nearest neighbours are listed, so longer bonds may be left out.", "The remaining notes are on the crystal's structure and ground state.", "The gap in r²SCAN+rVV10 is typically 20 to 30% too narrow, by our tests.", "With spin–orbit coupling a gap in r²SCAN+rVV10 is usually too narrow, so it needn't be nearer the real one than the gap without."], "caution": "The crystal's structure or ground state is in some doubt; see the notes after the results.", "structure": {"cell": {"a": 4.152, "c": 5.847}, "sites": [["Zn", "2g", 0, 0.5, 0.2686], ["Te", "1a", 0, 0, 0], ["Se", "1c", 0.5, 0.5, 0.5]], "relaxed_in": "r²SCAN+rVV10", "starting_structure": "an ordered model of a disordered alloy, made by putting other elements into a structure from the Materials Project or the Crystallography Open Database and relaxing it with the learned potential PET-OMat"}, "values": {"host_band_gap_eV": 1.99, "stable_charges": [0], "further_charges_may_be_stable": true, "transition_levels": []}, "ground_state": {"method": "r²SCAN+rVV10", "program": "our DFT code", "energy_above_hull_meV_per_atom": 25, "magnetic_order": "none"}, "repeats": [{"of": "the study of a defect in HSE06", "report": ["Our DFT code repeated one HSE06 run for each charge that counts, on the structure that was picked from VASP's runs, with its own PAW files. Counting from the valence-band top, it has no level in the gap. VASP's values are in brackets. The gap, the step from the supercell's k-point to the true valence-band top and the permittivity weren't repeated. Our DFT code's orbitals weren't examined, so VASP's runs decide which states count.", "VASP finds no donor level, and the states that our DFT code repeated give none. VASP finds no acceptor level, and the states that our DFT code repeated give none."], "run_times": {"this_calculation": ["Our DFT code, HSE06 single point, 4 runs (1 k-point): from 57 s (49 atoms) to 2.0 min (49 atoms, spin-polarised, charged cell) on 16 vCPUs (AMD EPYC), summing to 5.2 min.", "pydefect, finite-size charge corrections, 2 runs: 2 s each on 4 vCPUs (Intel Xeon).", "Our DFT code, r²SCAN+rVV10 single point with band energies (4 atoms, 245 k-points, bands at 26 k-points): 8 s on 4 vCPUs (AMD EPYC).", "Together these used 85 vCPU-minutes."]}}], "notes_on_the_results": {"notes": ["VASP then ran HSE06 on four of the defect's structures and on the perfect cell, with the atoms held. Those are the states that were stable in r²SCAN or might become so, and the hybrid hasn't tested any other charge. The valence-band top is the perfect cell's highest level, moved by r²SCAN's step from its k-point to the true top, and the gap of 2.0 eV is HSE06's by our DFT code. These values leave out spin–orbit coupling, which narrows the ground state's gap by 0.23 eV.", "The defect is neutral at every Fermi level, with no level found in the gap. No positive state was found to be stable in the gap. No negative state was found to be stable in the gap.", "Counting from the valence-band top, the study from r²SCAN+rVV10's energies, in the same gap, has no level in the gap.", "At a charge of 0, it has 1 Se at 2.34 Å and 2 Zn at 2.39 to 2.45 Å, and one Se atom has moved 1.2 Å away from it.", "No run was made at a positive charge, since the search stops where PBEsol shows no level of the defect's own for more holes, so such a state isn't ruled out.", "The remaining notes are on the crystal's structure and ground state.", "Another structure of this formula, one from Alexandria in space group I-42d, lies 11 meV per atom below the crystal."]}, "run_times": {"this_property": ["Our DFT code, r²SCAN single point, 2 runs (4 atoms): 8 s (96 k-points) and 14 s (392 k-points) on 4 vCPUs (Intel Xeon).", "Our DFT code, r²SCAN single point with band energies, 3 runs (4 atoms): from 7 s (96 k-points, bands at 3 k-points) to 19 s (96 k-points, bands at 78 k-points) on 4 vCPUs (Intel Xeon), summing to 35 s.", "Our DFT code, HSE06 single point with band energies (4 atoms, 108 k-points, bands at 1 k-point): 13 s on 16 vCPUs (AMD EPYC).", "Our DFT code, r²SCAN DFPT Γ-point phonons, permittivity and Born charges with their ground state (4 atoms, 150 k-points, 968-point k-mesh for the density and further k-points of its own for the field's response): 1.9 min on 4 vCPUs (Intel Xeon).", "pydefect, finite-size charge corrections, 13 runs: 2 to 5 s each on 4 vCPUs (Intel Xeon), summing to 29 s.", "Its runs, timed or not, include those on the perfect crystal, and the semilocal search for the defect's structures."]}}